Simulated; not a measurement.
{"formula": "SrCN2", "space_group": "R-3m", "property": "relaxed structure and ground state", "method": {"name": "PBEsol", "program": "VASP 6.6.1", "in_general": "The crystal is relaxed with density functional theory in VASP, a plane-wave PAW code, using PBEsol, a GGA functional, with spin. DFT starts from a learned potential's guess (PET-MAD or PET-OMat) where that lies near the starting structure, and from the starting structure too where the guess goes far. A few collinear magnetic orders are tried wherever a moment survives, and the relaxation keeps the starting symmetry unless such an order lowers it. All this is at 0 K, for perfectly ordered crystals, without zero-point energy, spin–orbit coupling, a Hubbard U or long-range dispersion forces. VASP gives the energies, forces and stresses, and our own optimiser moves the atoms and the cell, with the stress corrected for the finite cutoff."}, "values": {"volume_Å3_per_atom": 16.88, "density_g_per_cm3": 3.14, "formation_energy_eV_per_atom": -0.891, "band_gap_eV": 3.17, "least_direct_gap_eV": 4.18, "magnetic_order": "none"}, "structure": {"cell": {"a": 3.944, "c": 15.032}, "sites": [["Sr", "3a", 0, 0, 0], ["C", "3b", 0, 0, 0.5], ["N", "6c", 0, 0, 0.4178]], "relaxed_in": "PBEsol", "starting_structure": "a measured one from the Crystallography Open Database", "before_relaxation": {"space_group": "R-3m", "cell": {"a": 3.973, "c": 15.028}, "sites": [["Sr", "3a", 0, 0, 0], ["C", "3b", 0, 0, 0.5], ["N", "6c", 0, 0, 0.418]]}}, "measured": ["Measured at an unlisted temperature: a = 3.973 Å and c = 15.028 Å (Liao and Dronskowski, Acta Crystallographica E, 2004; COD 2204347). The relaxed volume is 1.4% smaller. In the measured cell, the relaxed fractional coordinates put every atom within 0.01 Å of its measured place."], "notes_on_the_results": {"notes": ["Relaxed SrCN₂: space group R-3m, 4 atoms in the primitive cell, 16.88 Å³ per atom, 3.14 g/cm³", "Neighbours: Sr has 6 N at 2.61 Å [SrN₆ octahedron, angles 82 to 98°]. C has 2 N at 1.24 Å (180° apart). N has 1 C at 1.24 Å and 3 Sr at 2.61 Å. The shortest Sr–Sr distance is 3.94 Å.", "Formation energy: −0.891 eV per atom, from fcc Sr (space group Fm-3m), graphite (space group P6_3/mmc) and N₂ molecules.", "Magnetism: no moments survive from a start with parallel spins.", "Band gap (PBEsol): 3.17 eV, indirect, from the zone-boundary point k = (0, 0, 1.5) to Γ. The least direct gap is 4.18 eV, at a point near k = (0.02, 0, 0.67). Here k is in the reciprocal axes of the conventional cell."]}, "run_times": {"this_calculation": ["VASP, PBEsol single point, 2 runs (4 atoms): 12 s (320 k-points) and 17 s (108 k-points, spin-polarised, light settings) on 16 vCPUs (AMD EPYC).", "The learned potential PET-OMat, finite-difference Hessian to precondition DFT's relaxation (4 atoms): 8 s on 4 vCPUs (Intel Xeon).", "VASP, PBEsol relaxation (4 atoms, 108 k-points, 4 steps): 35 s on 16 vCPUs (AMD EPYC).", "VASP, PBEsol single point with band energies, 2 runs (4 atoms, 196 k-points): 16 s (bands at 15 k-points) and 22 s (bands at 127 k-points) on 16 vCPUs.", "Together these used 28 vCPU-minutes."]}}